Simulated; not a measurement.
{"defect": "N in place of O", "place": "0.9 Å into the amorphous SiO₂ from interface 2, GaN(1-100) under SiO₂", "stack": "SiO₂ on GaN(1-100)", "series": ["N on the O site of amorphous SiO₂ in a stack of SiO₂ on GaN(1-100), by its depth at interface 2, GaN(1-100) under SiO₂"], "model": "The clean cell has 269 atoms and is 12.7 × 10.4 Å in the plane. It repeats 13 Å of GaN and 12 Å of amorphous SiO₂, with no vacuum. In the plane the GaN has r²SCAN's lattice constant (a = 3.184 Å). The film is one small, fully bonded network of about 2.2 g/cm³, which stands in for the glass. Each face has seven Ga–O and seven N–Si bonds to the film. The cell is one of 48 networks that were annealed by switching bonds under a model of springs, with four H atoms on chosen sorts of site. The learned potential PET-MAD relaxed the lowest, and r²SCAN chose among eight for a low energy, a clean gap, a small field in the channel and a usual density. The cell was aged until 47 anneals and pushes with PET-MAD proposed nothing that r²SCAN put 0.01 eV lower. r²SCAN then relaxed its atoms and its period. A real interface has many local structures, and this is only one.", "method": "Plane-wave PAW DFT in our DFT code, with waves that fade out about a cutoff of 510 eV and end at 561, the one k-point (¼, ¼, ¼) and 0.01 eV of Gaussian smearing. The meta-GGA r²SCAN and the screened hybrid HSE06 each relaxed all the atoms, at a fixed lattice. The learned potential PET-MAD, which knows no charge, relaxed 96 starts near this site and proposed 14 forms. Rough neutral single points, and then the relaxed states' orbitals, suggested which charges could be stable with the Fermi level between about -1.2 and 4.8 eV on HSE06's scale below. No charge past ±4 was tried, nor past ±2 in a cell that differs from the clean one only by an O atom or an added H. r²SCAN relaxed the likeliest forms, and some that were built by rule, with the charge +4, +3, +2, +1, 0 or −1. In each charge that it held, it also relaxed any new form among the lowest two that another learned potential found from those forms and 32 or more distortions. That search had two rounds, whose starts and forms are counted together, repeats included. The second had more and other distortions, and handed up to twice as many forms to r²SCAN. HSE06 relaxed the lowest of them and further starts, with the charge +3, +2, +1, 0 or −1. Each charge's lowest state was then solved again, in every functional, with a free spin and a search for lower electronic states. A charge counts only if it stays at the defect. Its periodic images are removed by this study's own solution of Komsa and Pasquarello's model, with a Gaussian charge and a fitted dipole between layers of calculated permittivity, lined up at the far atoms. As a check, HSE06 relaxed each state again in a cell of twice the area, without that search. A layer's band edges are calculated apart, in the same functional on a k-mesh, and lined up by the potential at its inner atoms. They are the bulk material's, and lack a thin layer's confinement, though a monolayer's are those of the lone sheet. A crystal's have r²SCAN's shift from spin–orbit coupling, which nothing else has, and a glass's lie in the tails of its bands. No energy has vibrations or temperature.", "known_errors": "Against 10 measured levels of dangling bonds at Si and SiC under SiO₂, HSE06 was 0.58 eV off on average (28% of the gap). That failed our check, as it did no better between like cases than predicting no change. On Si its +1/0 levels were on average 0.31 eV too low (28%), and its 0/−1 levels 0.13 eV too high (12%). On SiC those of a C adatom over a second-layer C, which may not be the measured centre, were 2.01 eV too high (62%). On the hollow site, which was tried afterwards, its +1/0 level was 0.43 eV too low (13%), and its 0/−1 level 0.92 eV too high (28%). Against 46 measured levels of main-group defects in bulk crystals, placed in the middle of such stacks' channels, HSE06 gave a value for 43, and was 0.13 eV off on average (7% of the gap). That missed our marks, but beat predicting no change between like cases. Against 24 measured levels of transition metals placed likewise, HSE06 was 0.18 eV off on average (13% of the gap). That passed our check. Against 9 measured levels in insulators, which are less surely assigned, HSE06 gave a value for 7, and was 0.54 eV off on average (8% of the insulator's calculated gap), mostly too low. That missed our marks, but beat predicting no change between like cases. Against 36 measured valence offsets at insulators, HSE06 was 0.73 eV off on average (36% of their size), mostly too low. That missed our marks, but beat predicting no change between like cases. HSE06's isotropic hyperfine couplings were a median of 22% from 9 measured ones. That missed our marks, but beat predicting no change between like cases. A 4×4 k-mesh moved r²SCAN's formation energies of seven defects by up to 0.03 eV (about 1%) in a stack on Si that is 12 Å wide, and a Si vacancy's by 0.18 eV (about 5%) in one of 11 Å. The search for forms had one round unless the method says two, and it can miss a lower one, above all in a glass. After one round, a harder search put some charge over 0.1 eV lower in r²SCAN in 18 of 70 random defects, by 0.55 eV on average (19% of those formation energies) and up to 1.3. After two, a third round did so in 8 of 50 others, by 0.47 eV on average (23% of those formation energies) and up to 1.0. A state with fewer than two unpaired electrons had our DFT code's light search for lower electronic states, and its standard one lowered none of 180 such states. In 139 defects, VASP's r²SCAN levels on the same structures differed by 0.02 eV on average (0.8% of the first layer's HSE06 gap).", "notes": ["A cell of twice the area moves HSE06's energy of charge +2 by -0.17 eV, so the values aren't converged to better than that.", "The defect may have further levels in its own layer's wider gap, since a charge whose orbital lies in the bands of GaN can't be kept on it here."], "conventions": "Edges, levels and orbitals count from each functional's own valence edge of GaN, where that layer comes nearest to the defect. A formation energy has the Fermi level there, and exchanges atoms with N₂ molecules and O₂ molecules. Atoms keep their numbers in the clean stack. The near atoms' places count from the defect's centre, with z across the layers. Each is at its periodic image nearest that, so a bond may cross the cell's edge. An IAO charge is an atom's charge in our DFT code's intrinsic atomic orbitals. A distortion includes any shift of whole layers against each other, which so small a cell can exaggerate.", "the_site_in_the_clean_stack_in_HSE06": {"atoms": [{"atom": "O206", "bonds_angstrom": ["Si 1.593", "Ga 1.793"], "bond_angles_degrees": [121.1], "iao_charge": -0.86}]}, "band_edges_eV": {"HSE06": {"GaN": {"valence": 0.0, "conduction": 3.21}, "amorphous SiO₂": {"valence": -1.24, "conduction": 6.23}}, "HISS": {"GaN": {"valence": 0.0, "conduction": 4.06}, "amorphous SiO₂": {"valence": -1.47, "conduction": 7.07}}, "TASK": {"GaN": {"valence": 0.0, "conduction": 3.11}, "amorphous SiO₂": {"valence": -1.06, "conduction": 7.44}}, "r²SCAN": {"GaN": {"valence": 0.0, "conduction": 2.36}, "amorphous SiO₂": {"valence": -0.96, "conduction": 5.4}}, "G₀W₀ from HSE06, in the bulk crystal, on HSE06's scale, with no like correction to the defect's levels": {"known_error": "G₀W₀'s edges aren't shown to be better than the hybrids'. It has no vertex terms or vibrations, its gap of Si is 1.41 eV, or 26% over the 1.12 measured at room temperature, and a start from r²SCAN made seven crystals' gaps 6 to 15% narrower.", "GaN": {"valence": -0.8, "conduction": 3.11}}}, "lowest held charges as the Fermi level rises through the gap of GaN": {"HSE06": ["+2", "+1", "0", "−1"], "HISS": ["+2", "+1", "0", "−1"], "TASK": ["+1", "0", "−1"], "r²SCAN": ["+1", "0", "−1"]}, "charge_transition_levels": [{"charges": "+2/+1", "eV": {"HSE06": 0.11, "HISS": 0.42, "TASK": -0.43, "r²SCAN": -0.27}, "against GaN": {"in the gap": ["HSE06", "HISS"], "under the valence edge": ["TASK", "r²SCAN"]}, "in_HSE06": {"both_charges_can_be_the_lowest": true, "from the edges of GaN, eV": {"over_valence": 0.11, "under_conduction": 3.1}, "from the edges of amorphous SiO₂, eV": {"over_valence": 1.36, "under_conduction": 6.12}, "at the fixed atoms of charge +2": {"vertical_level_eV": 1.48, "relaxation_energy_eV": 1.36}, "eV in a cell of twice the area": 0.23}}, {"charges": "+1/0", "eV": {"HSE06": 1.53, "HISS": 1.75, "TASK": 0.68, "r²SCAN": 0.75}, "against GaN": {"in the gap": ["HSE06", "HISS", "TASK", "r²SCAN"]}, "in_HSE06": {"both_charges_can_be_the_lowest": true, "mass_weighted_distortion_angstrom_root_u": 4.8, "note": "The two charges differ in their bonds, so the distortion and any relaxation energy include that rebonding, which may have a barrier.", "from the edges of GaN, eV": {"over_valence": 1.53, "under_conduction": 1.69}, "from the edges of amorphous SiO₂, eV": {"over_valence": 2.77, "under_conduction": 4.7}, "at the fixed atoms of charge 0": {"vertical_level_eV": -0.16, "relaxation_energy_eV": 1.68}, "eV in a cell of twice the area": 1.58}}, {"charges": "0/−1", "eV": {"HSE06": 2.93, "HISS": 3.5, "TASK": 2.38, "r²SCAN": 2.34}, "against GaN": {"in the gap": ["HSE06", "HISS", "TASK", "r²SCAN"]}, "in_HSE06": {"both_charges_can_be_the_lowest": true, "mass_weighted_distortion_angstrom_root_u": 2.2, "from the edges of GaN, eV": {"over_valence": 2.93, "under_conduction": 0.29}, "from the edges of amorphous SiO₂, eV": {"over_valence": 4.17, "under_conduction": 3.3}, "at the fixed atoms of charge 0": {"vertical_level_eV": 3.97, "relaxation_energy_eV": 1.05}, "at the fixed atoms of charge −1": {"vertical_level_eV": 1.93, "relaxation_energy_eV": 1.0}, "eV in a cell of twice the area": 2.91}}], "U = E(q+1) + E(q−1) − 2E(q), in eV, by q": {"+1": {"HSE06": 1.41, "HISS": 1.33, "TASK": 1.12, "r²SCAN": 1.02}, "0": {"HSE06": 1.4, "HISS": 1.75, "TASK": 1.7, "r²SCAN": 1.59}}, "charge_states": [{"charge": "+2", "formation_energy_eV": {"HSE06": 3.33, "HISS": 2.92, "r²SCAN": 4.4}, "in_HSE06": {"net_spin_moment_mu_B": 1, "atoms": [{"atom": "N270", "bonds_angstrom": {"O210": 1.341, "Si195": 1.804, "Ga5": 2.05}, "bond_angles_degrees": [108.9, 114.6, 116.2], "iao_charge": -0.27}], "new_bonds_angstrom": {"Ga5–N270": 2.05, "Si195–N270": 1.8, "O210–N270": 1.34}, "largest_move_of_a_host_atom_angstrom": {"within 5 Å": 0.89, "beyond": 0.21}, "hirshfeld_spins": {"N270": 0.6, "O210": 0.23}, "hyperfine_couplings_MHz": [{"atom": "O210", "isotope": "O-17", "isotropic": -48.6, "principal_values": [-133.8, -7.4, -4.4]}, {"atom": "N270", "isotope": "N-14", "isotropic": 49.4, "principal_values": [12.5, 14.4, 121.3]}, {"atom": "Ga5", "isotope": "Ga-69", "isotropic": -53.6, "principal_values": [-58.3, -56.9, -45.7]}, {"atom": "Si195", "isotope": "Si-29", "isotropic": 21.1, "principal_values": [18.1, 22.0, 23.3]}], "localised_orbitals": [{"eV": 0.92, "spin": "down", "filling": 0.0, "share_on_the_near_atoms": 0.95, "largest_shares": {"N270": 0.56, "O210": 0.21}}], "included_correction_for_periodic_images_eV": 0.57, "near_atoms_angstrom": {"N270": [0.61, -0.26, 0.25], "Si195": [-0.09, -1.91, 0.08], "Ga5": [-0.24, 0.88, 1.73], "O210": [1.95, -0.35, 0.26], "O230": [-1.51, -1.73, -0.55], "O268": [1.24, -2.6, -0.58], "N11": [-0.27, -2.46, 1.7], "N24": [1.24, 0.15, 2.76], "O269": [-0.59, 2.75, -1.23], "N23": [-1.84, 0.19, 2.5], "N7": [-0.27, 2.8, 1.53], "Si197": [2.61, -2.05, 0.13], "O207": [2.66, 1.66, -1.14], "O223": [-3.43, -0.01, -0.02], "Si186": [-3.1, -1.56, -0.11], "Ga6": [2.83, 0.7, 1.93], "Ga22": [1.24, -1.79, 2.77]}}, "change of HSE06's formation energy in a cell of twice the area, eV": -0.17, "higher_forms_without_the_electronic_search": {"r²SCAN": [{"eV_higher": 0.84, "net_spin_moment_mu_B": 1, "new_bonds_angstrom": {"Ga5–N270": 1.85, "N24–N270": 1.39, "Si195–N270": 1.84}, "broken_bonds_angstrom": {"Ga5–N24": 2.61}}]}}, {"charge": "+1", "formation_energy_eV": {"HSE06": 3.44, "HISS": 3.33, "r²SCAN": 4.13}, "in_HSE06": {"net_spin_moment_mu_B": 0, "atoms": [{"atom": "N270", "bonds_angstrom": {"O210": 1.501, "Si195": 1.733, "Ga5": 1.949}, "bond_angles_degrees": [104.2, 109.8, 109.8], "iao_charge": -0.59}], "new_bonds_angstrom": {"Ga5–N270": 1.95, "Si195–N270": 1.73, "O210–N270": 1.5}, "largest_move_of_a_host_atom_angstrom": {"within 5 Å": 0.8, "beyond": 0.21}, "localised_orbitals": [{"eV": -0.54, "spin": "both", "filling": 1.0, "share_on_the_near_atoms": 0.6, "largest_shares": {"N270": 0.34, "O210": 0.09}}], "included_correction_for_periodic_images_eV": 0.15, "near_atoms_angstrom": {"N270": [0.54, -0.14, 0.14], "Si195": [-0.06, -1.77, 0.11], "Ga5": [-0.21, 0.81, 1.66], "O210": [2.02, -0.3, 0.31], "O230": [-1.51, -1.74, -0.51], "O268": [1.25, -2.54, -0.53], "N11": [-0.26, -2.46, 1.71], "N24": [1.23, 0.15, 2.8], "O269": [-0.64, 2.77, -1.24], "N23": [-1.85, 0.19, 2.51], "N7": [-0.28, 2.78, 1.53], "Si197": [2.59, -1.91, 0.16], "O207": [2.71, 1.66, -1.16], "Ga6": [2.79, 0.66, 1.88], "O223": [-3.45, -0.02, -0.01], "Si186": [-3.09, -1.57, -0.1], "Ga22": [1.24, -1.79, 2.76]}}, "change of HSE06's formation energy in a cell of twice the area, eV": -0.05, "higher_forms_without_the_electronic_search": {"r²SCAN": [{"eV_higher": 0.79, "net_spin_moment_mu_B": 2, "new_bonds_angstrom": {"Ga5–N270": 1.9, "Si195–N270": 1.76}}, {"eV_higher": 0.91, "net_spin_moment_mu_B": 0, "new_bonds_angstrom": {"Ga5–N270": 1.8, "N24–N270": 1.56, "Si195–N270": 1.76}, "broken_bonds_angstrom": {"Ga5–N24": 2.54}}]}}, {"charge": "0", "formation_energy_eV": {"HSE06": 4.97, "HISS": 5.08, "r²SCAN": 4.88}, "in_HSE06": {"net_spin_moment_mu_B": 1, "atoms": [{"atom": "N270", "bonds_angstrom": {"Si195": 1.704, "Ga5": 1.861}, "bond_angles_degrees": [112.6], "iao_charge": -0.7}], "new_bonds_angstrom": {"Ga5–N270": 1.86, "Si195–N270": 1.7}, "largest_move_of_a_host_atom_angstrom": {"within 5 Å": 0.19, "beyond": 0.04}, "hirshfeld_spins": {"N270": 0.77}, "hyperfine_couplings_MHz": [{"atom": "Ga5", "isotope": "Ga-69", "isotropic": -137.4, "principal_values": [-143.4, -139.4, -129.4]}, {"atom": "N270", "isotope": "N-14", "isotropic": 25.2, "principal_values": [-15.6, -14.7, 105.8]}, {"atom": "Si195", "isotope": "Si-29", "isotropic": 40.2, "principal_values": [38.5, 40.0, 42.0]}, {"atom": "O210", "isotope": "O-17", "isotropic": -20.1, "principal_values": [-36.5, -12.0, -11.9]}], "localised_orbitals": [{"eV": -0.35, "spin": "up", "filling": 1.0, "share_on_the_near_atoms": 0.49, "largest_shares": {"N270": 0.28, "H163": 0.08, "N24": 0.07}}, {"eV": 0.05, "spin": "down", "filling": 1.0, "share_on_the_near_atoms": 0.83, "largest_shares": {"N270": 0.57}}, {"eV": 3.58, "spin": "down", "filling": 0.0, "share_on_the_near_atoms": 0.95, "largest_shares": {"N270": 0.68}}], "included_correction_for_periodic_images_eV": 0.0, "near_atoms_angstrom": {"N270": [0.0, 0.0, 0.0], "Si195": [-0.08, -1.7, 0.1], "Ga5": [-0.27, 0.82, 1.65], "O230": [-1.51, -2.04, -0.52], "O210": [2.64, -0.25, 0.29], "O268": [1.3, -2.36, -0.49], "N11": [-0.25, -2.42, 1.72], "N24": [1.23, 0.16, 2.73], "N23": [-1.88, 0.19, 2.57], "O269": [-0.67, 2.86, -1.27], "N7": [-0.3, 2.8, 1.54], "Si197": [2.71, -1.82, 0.17], "O223": [-3.34, -0.09, -0.01], "O207": [2.65, 1.72, -1.21], "Ga6": [2.85, 0.64, 1.83], "Si186": [-3.05, -1.65, -0.11], "Ga22": [1.27, -1.78, 2.73]}}, "change of HSE06's formation energy in a cell of twice the area, eV": 0.0}, {"charge": "−1", "formation_energy_eV": {"HSE06": 7.89, "HISS": 8.58, "r²SCAN": 7.22}, "in_HSE06": {"net_spin_moment_mu_B": 0, "atoms": [{"atom": "N270", "bonds_angstrom": {"Si195": 1.619, "Ga5": 1.767}, "bond_angles_degrees": [112.4], "iao_charge": -1.08}], "new_bonds_angstrom": {"Ga5–N270": 1.77, "Si195–N270": 1.62}, "largest_move_of_a_host_atom_angstrom": {"within 5 Å": 0.16, "beyond": 0.07}, "localised_orbitals": [{"eV": 0.12, "spin": "both", "filling": 1.0, "share_on_the_near_atoms": 0.54, "largest_shares": {"N270": 0.2, "H163": 0.06, "N7": 0.05, "N24": 0.05}}, {"eV": 1.64, "spin": "both", "filling": 1.0, "share_on_the_near_atoms": 0.94, "largest_shares": {"N270": 0.67}}, {"eV": 2.44, "spin": "both", "filling": 1.0, "share_on_the_near_atoms": 0.97, "largest_shares": {"N270": 0.7}}], "included_correction_for_periodic_images_eV": 0.14, "near_atoms_angstrom": {"N270": [0.03, 0.05, 0.01], "Si195": [-0.07, -1.57, 0.08], "Ga5": [-0.28, 0.81, 1.57], "O230": [-1.48, -2.13, -0.5], "O268": [1.33, -2.31, -0.48], "N11": [-0.24, -2.4, 1.73], "O210": [2.98, -0.25, 0.27], "N24": [1.25, 0.16, 2.75], "N23": [-1.89, 0.19, 2.59], "N7": [-0.3, 2.82, 1.54], "O269": [-0.7, 2.9, -1.29], "Si197": [2.74, -1.81, 0.15], "O223": [-3.36, -0.12, -0.02], "O207": [2.63, 1.7, -1.22], "Ga6": [2.83, 0.63, 1.81], "Si186": [-2.99, -1.68, -0.12], "Ga22": [1.27, -1.77, 2.71]}}, "change of HSE06's formation energy in a cell of twice the area, eV": -0.02, "higher_forms_without_the_electronic_search": {"r²SCAN": [{"eV_higher": 0.76, "net_spin_moment_mu_B": 0, "new_bonds_angstrom": {"Ga5–N270": 2.03, "Ga9–O230": 1.89, "Ga25–O220": 2.29, "Si186–N270": 1.76, "Si195–N270": 1.71}, "broken_bonds_angstrom": {"Si186–O230": 3.17}}]}}], "to_add_to_HSE06's_formation_energies_eV": {"with N from GaN that is in equilibrium with the element Ga": 1.12, "with O from amorphous SiO₂ that is in equilibrium with the element Si": -4.29}, "charges_tried_and_not_held": {"HSE06": {"+3": "the charge or a change of bonds went elsewhere in the stack"}, "r²SCAN": {"+4": "the charge or a change of bonds went elsewhere in the stack", "+3": "the charge or a change of bonds went elsewhere in the stack"}}, "agreement_of_the_functionals": {"formation_energies_of_one_sign": "4 of 4"}, "run_times": ["r²SCAN relaxation in our DFT code (269 atoms): 61 s on 16 vCPUs (AMD EPYC).", "search of the defect's forms with the learned potential PET-MAD, 2 runs (269 atoms): 399 to 625 s each on 16 vCPUs (AMD EPYC).", "r²SCAN single point with a search for lower states in our DFT code (269 atoms): 144 s on 16 vCPUs (AMD EPYC).", "r²SCAN rough single points on the proposed forms in our DFT code, 3 runs (269 atoms): 133 to 290 s each on 16 vCPUs (AMD EPYC 9755, Intel Xeon 6975P-C, Intel Xeon Platinum 8488C).", "r²SCAN relaxation in our DFT code, 25 runs (269 atoms): 13 to 53 s each on one H100.", "relaxations with a learned potential, and not DFT, 9 runs (269 atoms): 8 to 16 s each on one shared H100.", "r²SCAN single point with a search for lower states in our DFT code, 5 runs (269 atoms): 13 to 27 s each on one H100.", "HSE06 relaxation in our DFT code (269 atoms): 459 s on 16 vCPUs (AMD EPYC).", "HSE06 single point with a search for lower states in our DFT code (269 atoms): 43 s on one H200.", "HSE06 relaxation in our DFT code, 9 runs (269 to 538 atoms): 16 to 161 s each on one H100.", "HSE06 single point with a search for lower states in our DFT code, 8 runs (269 atoms): 42 to 140 s each on one H100.", "HISS single point with a search for lower states in our DFT code, 4 runs (269 atoms): 59 to 70 s each on one H100.", "HISS single point with a search for lower states in our DFT code (269 atoms): 66 s on one H200.", "TASK single point with a search for lower states in our DFT code, 4 runs (269 atoms): 13 to 17 s each on one H100.", "TASK single point with a search for lower states in our DFT code (269 atoms): 142 s on 16 vCPUs (AMD EPYC).", "HSE06 relaxation in our DFT code (538 atoms): 42 s on one H200."]}